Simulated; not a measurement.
{"formula": "Ca3MgSe4", "space_group": "P4/mmm", "property": "band gap", "method": {"name": "HSE06, without phonons or spin–orbit coupling, but for the values that name the coupling", "program": "dft", "known_error": "In our tests on 150 semiconductors to which it gave 1 to 4 eV, HSE06 missed the measured gap by 0.3 eV on average, and was up to about 1 eV too narrow in ionic ones."}, "notes": ["The change that spin–orbit coupling makes to the gap is from HSE06 made self-consistent with it.", "In our tests on 16 gaps under 4 eV, HSE06 with the coupling was 0.2 eV narrower than measured on average, and it can be 1 eV narrower in an ionic crystal."], "structure": {"cell": {"a": 4.118, "c": 11.569}, "sites": [["Ca", "1a", 0, 0, 0], ["Ca", "2h", 0.5, 0.5, 0.2546], ["Mg", "1b", 0, 0, 0.5], ["Se", "1c", 0.5, 0.5, 0], ["Se", "1d", 0.5, 0.5, 0.5], ["Se", "2g", 0, 0, 0.2596]], "relaxed_in": "r²SCAN+rVV10", "starting_structure": "a calculated one, made by putting other elements into a structure from the Materials Project or the Crystallography Open Database and relaxing it with the learned potential PET-OMat"}, "values": {"band_gap_eV": 2.95, "gap_type": "direct", "valence_top_at": "Γ", "conduction_bottom_at": "Γ", "least_direct_gap_eV": 2.95, "band_gap_with_spin_orbit_eV": 2.8, "least_direct_gap_with_spin_orbit_eV": 2.8}, "ground_state": {"method": "r²SCAN+rVV10", "program": "dft", "energy_above_hull_meV_per_atom": 34, "band_gap_eV": 2.44, "magnetic_order": "none"}, "run_times": {"this_property": ["HSE06 single point with band energies (8 atoms, 50 k-points, bands at 3 k-points): 21 s on 16 vCPUs (AMD EPYC).", "r²SCAN+SOC single point with band energies (8 atoms, 32 k-points, with a search for the band edges over many further k-points): 9 s on 16 vCPUs (AMD EPYC).", "HSE06+SOC single point (8 atoms, 50 k-points): 55 s on 16 vCPUs (AMD EPYC).", "r²SCAN single point, 2 runs (8 atoms): 3 s (50 k-points) and 5 s (196 k-points) on 4 vCPUs.", "r²SCAN single point with band energies, 3 runs (8 atoms, 50 k-points): from 4 s (bands at 5 k-points) to 6 s (bands at 7 k-points) on 4 vCPUs, summing to 16 s.", "Together these used 24 vCPU-minutes."]}}